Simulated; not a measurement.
{"formula": "K2CaPu3O12", "space_group": "P-1", "property": "electric field gradients and quadrupole couplings", "method": {"name": "r²SCAN+U (U = 1 eV on Pu)", "program": "dft", "known_error": "In our tests on 74 crystals, none a known magnet or with a U, 83 quadrupole couplings lay typically 10% from the measured ones, but small ones can be far off, and in four salts with nearly degenerate d orbitals Fe's Mössbauer splittings were mostly 1.6 to 3 times too large."}, "notes": ["The gradients are for atoms at rest. Vzz is the tensor's principal value of largest size. A coupling is the size of eQVzz/h, for the isotope's tabulated quadrupole moment Q (Stone, IAEA, INDC(NDS)-0833, 2021). A site's number counts its element's sites in the structure's order.", "Spin–orbit coupling is left out, which can move the gradients at and beside Pu. In our tests it moved some heavy elements' by next to nothing, and Bi's in Bi₂Se₃ by over half.", "The gradients are those of the magnetic state, whose order, uneven filling of the orbitals or slight distortion can give a site a gradient or an asymmetry that the structure's symmetry forbids. Where it makes a site's atoms differ, the largest is given. An NQR line leaves out the hyperfine field of that order, which would split it.", "The remaining notes are on the crystal's structure and ground state.", "The crystal's structure is within 0.1 Å of space group C2/m.", "With spin–orbit coupling a gap in r²SCAN+U is usually too narrow, so it needn't be nearer the real one than the gap without.", "r²SCAN+U can choose the wrong magnetic order, or give one to a crystal that really has none.", "With a U, an order of the f orbitals can distort a crystal far more than it really does."], "caution": "Some of these results are doubtful; see the notes after them.", "structure": {"cell": {"a": 7.004, "b": 7.017, "c": 7.184, "alpha": 66.77, "beta": 66.84, "gamma": 68.02}, "sites": [["K", "2i", 0.4101, 0.4108, 0.3058], ["Ca", "1a", 0, 0, 0], ["Pu", "1b", 0, 0, 0.5], ["Pu", "1c", 0, 0.5, 0], ["Pu", "1d", 0.5, 0, 0], ["O", "2i", 0.0117, 0.3815, 0.8103], ["O", "2i", 0.1216, 0.7551, 0.7717], ["O", "2i", 0.154, 0.1605, 0.4783], ["O", "2i", 0.245, 0.8802, 0.2245], ["O", "2i", 0.3236, 0.3247, 0.9944], ["O", "2i", 0.3837, 0.013, 0.8077]], "relaxed_in": "r²SCAN+U (U = 1 eV on Pu)", "starting_structure": "a calculated one from the Alexandria database"}, "values": {"sites": {"K": {"Vzz_1e21_V_per_m2": -2.5, "asymmetry": 0.9, "Vzz_axis": "towards a neighbouring O", "isotope": "39K", "quadrupole_coupling_size_MHz": 3.65, "highest_NQR_line_MHz": 2.06}, "Ca": {"Vzz_1e21_V_per_m2": -0.86, "asymmetry": 0.48, "isotope": "43Ca", "quadrupole_coupling_size_MHz": 0.851, "highest_NQR_line_MHz": 0.178}, "Pu1": {"Vzz_1e21_V_per_m2": null}, "Pu2": {"Vzz_1e21_V_per_m2": null}, "Pu3": {"Vzz_1e21_V_per_m2": null}, "O1": {"Vzz_1e21_V_per_m2": 5.41, "asymmetry": 0.1, "isotope": "17O", "quadrupole_coupling_size_MHz": 3.35, "highest_NQR_line_MHz": 1.0}, "O2": {"Vzz_1e21_V_per_m2": 3.82, "asymmetry": 0.55, "isotope": "17O", "quadrupole_coupling_size_MHz": 2.36, "highest_NQR_line_MHz": 0.673}, "O3": {"Vzz_1e21_V_per_m2": 3.69, "asymmetry": 0.07, "isotope": "17O", "quadrupole_coupling_size_MHz": 2.28, "highest_NQR_line_MHz": 0.684}, "O4": {"Vzz_1e21_V_per_m2": 4.03, "asymmetry": 0.67, "isotope": "17O", "quadrupole_coupling_size_MHz": 2.49, "highest_NQR_line_MHz": 0.697}, "O5": {"Vzz_1e21_V_per_m2": 4.43, "asymmetry": 0.65, "isotope": "17O", "quadrupole_coupling_size_MHz": 2.74, "highest_NQR_line_MHz": 0.769}, "O6": {"Vzz_1e21_V_per_m2": 5.39, "asymmetry": 0.1, "isotope": "17O", "quadrupole_coupling_size_MHz": 3.34, "highest_NQR_line_MHz": 0.999}}}, "ground_state": {"method": "r²SCAN+U", "program": "dft", "energy_above_hull_meV_per_atom": 61, "magnetic_order": "antiferromagnetic", "kind_of_order_is_decided_in_this_method": false}, "notes_on_the_results": {"notes": ["In 10²¹ V/m², Vzz comes out as +139 (asymmetry 0.51) at Pu1, +117 (asymmetry 0.19) at Pu2 and +116 (asymmetry 0.19) at Pu3. That isn't given as a value, since the f shell may be partly filled, and this calculation can't be relied on for which of its orbitals are filled.", "Where the asymmetry is near 1, Vzz's sign and axis say little.", "The remaining notes are on the crystal's structure and ground state.", "The crystal's relaxation began in space group R-3m with 18 atoms in the primitive cell, and didn't keep that symmetry.", "The ground state's moments on plutonium are the spins alone, without the orbital moments that spin–orbit coupling brings. The real moments on plutonium, and their order, may be quite different, or they may vanish.", "The magnetic order is undecided, since the lowest states are too close to rank with confidence.", "The electrons with a U may settle in several states, and this is the lowest that a search found in this cell.", "The ground state's band edges weren't searched for again with spin–orbit coupling, so its gap with that may be too wide."]}, "run_times": {"this_property": ["r²SCAN+U single point with electric field gradients (36 atoms, 72 k-points, spin-polarised): 2.5 min on 16 vCPUs (Intel Xeon)."]}}